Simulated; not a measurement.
{"formula": "Cu2ScGaO4", "space_group": "P-3m1", "property": "point defect", "of": {"defect": "Cu on Sc's site"}, "method": {"name": "r²SCAN supercell at one k-point, searched from several starting structures in PBEsol, corrected for its size, and set against HSE06's band edges", "program": "VASP 6.6.1, with our DFT code for the band edges and the permittivity, and pydefect 0.10.1 for the correction"}, "notes": ["Charges from 0 to −4 were calculated, in a supercell of 96 atoms whose images lie 10.7 Å apart. There, at one mean-value k-point, away from Γ, VASP relaxed 20 defect structures with PBEsol, and then, with r²SCAN, the best at each charge that the defect held. A relaxation stops, often at its first step in the second functional, once it is predicted to gain under 4 meV more in the first or 8 meV in the second, and that gain is counted. One that runs out of steps may have up to 50 meV left. The size correction (after Kumagai and Oba) uses a static permittivity of 7.4 to 13.1 by axis.", "The remaining notes are on the crystal's structure and ground state.", "r²SCAN binds monovalent Cu in oxides too weakly against divalent Cu and the metal, by about 0.1 eV for each Cu atom in our test against measurement. So it makes Cu₂O unstable against CuO and Cu, though the real one is stable.", "r²SCAN puts Cu's and Ag's filled d levels too high, so such a compound's gap is typically 0.8 to 1.5 eV too narrow, and can close."], "caution": "Some of these results are doubtful; see the notes after them.", "structure": {"cell": {"a": 3.092, "c": 11.411}, "sites": [["Cu", "2d", "1/3", "2/3", 0.2538], ["Sc", "1a", 0, 0, 0], ["Ga", "1b", 0, 0, 0.5], ["O", "2d", "1/3", "2/3", 0.0937], ["O", "2d", "1/3", "2/3", 0.4154]], "relaxed_in": "r²SCAN", "starting_structure": "a calculated one from the Open Quantum Materials Database"}, "values": {"host_band_gap_eV": 2.52, "stable_charges": null, "transition_levels": [{"charges": "0/-1", "above_valence_band_eV": null, "below_conduction_band_eV": null}, {"charges": "-1/-2", "above_valence_band_eV": 2.4, "below_conduction_band_eV": 0.12}], "formation_energy_with_fermi_level_at_valence_band_top_eV": {"0": null, "-1": 1.49, "-2": 3.89}, "formation_energy_with_fermi_level_in_mid_gap_eV": 0.23, "growth_for_these_energies": {"favours_the_defect": "most", "chemical_potentials_from_elements_at_0_K_eV": {"Cu": 0.0, "Sc": -7.33}, "in_equilibrium_with": ["the phases into which the crystal would decompose, in its place", "elemental Cu", "solid CuO from the Materials Project", "solid Sc₂O₃ from the Materials Project"]}, "unpaired_electrons": {"0": 2, "-1": 1, "-2": 0}}, "ground_state": {"method": "r²SCAN", "program": "our DFT code", "energy_above_hull_meV_per_atom": 38, "magnetic_order": "none"}, "notes_on_the_results": {"notes": ["Aligned by the mean electrostatic potential, HSE06's valence-band top lies 0.76 eV below r²SCAN's, and its conduction-band bottom 0.35 eV above r²SCAN's, whose gap is 1.41 eV with the supercell's settings. Unless it is said below, a deep level stays put while those edges move, so its depth changes by that edge's shift.", "At a charge of −2, it has 3 O at 1.97 Å, where Sc had 6 O at 2.08 Å (of which 3 O are now 3.07 Å away), and lies 1.3 Å off the site. At a charge of −1, with one unpaired electron and 62% of the atoms' spin on one Cu, it has 6 O at 2.02 to 2.26 Å, where Sc had 6 O at 2.08 Å. At a charge of 0, with two unpaired electrons and 39% of the atoms' spin on one Cu, it has 6 O at 2.05 Å, where Sc had 6 O at 2.08 Å.", "These energies put the crystal 38 meV per atom above its competing phases of other formulas, so it is taken as level with them, which narrows the chemical potentials' range or fixes them.", "The following capture's numbers are only for information, and aren't settled, since the energy of one of its two charges isn't. At a charge of 0 the defect can capture an electron from the conduction-band bottom, which frees 1.31 eV. The atoms then move, by 2.3 amu^½ Å in mass-weighted distance, and give 0.36 eV to phonons, so the emission peaks at 0.95 eV. Of that relaxation, 0.14 eV is the correction for the cell's size, mostly for the ions' polarisation beyond it. The motion and its forces are only those within the cell. By the forces that set off that motion, the phonons' mean energy is 49 meV. That makes the band 0.31 eV wide at half its height in the cold, and 0.36 eV at 300 K. The classical barrier to capture and the Huang–Rhys factor are too sensitive to the small forces that were left on the initial structure to be given. Any error in HSE06's gap passes into these energies. Stiff modes rule the phonons' mean energy, so a Huang–Rhys factor made from it would be a lower bound. This isn't the light of a transition within Cu's own d or f shells, which wasn't calculated. In our tests in GaN, this method's emission peaks were 0.15 to 0.9 eV too low.", "Where Cu has a partly filled d or f shell, its levels are less sure, since r²SCAN misplaces such a shell. No run was made at a positive charge, since the search stops where PBEsol shows no level of the defect's own for more holes, so such a state isn't ruled out. That near the conduction-band bottom, and at so high a charge, (−1/−2) may not lie in the gap at all, given the error of the correction for the cell's size.", "This method gives each carrier all of its band edge's move from r²SCAN to HSE06, or none of it, though a carrier may really take a part. Carriers that several atoms near the defect share are given none, which may leave the calculated state too low at a charge of 0. So the energy at a charge of 0 turns on that, and isn't settled. That leaves the list of stable charges and the level (0/−1) unsettled.", "These numbers aren't settled, and are only for information. The charges that came out stable are 0, −1 and −2. With the Fermi level at the valence-band top, the formation energy came out at 0.28 eV at a charge of 0. Counted from the valence-band top, the runs put the level (0/−1) at 1.21 eV.", "O₂ is taken as no richer than at 1000 K and 1 bar, and all else is at 0 K. With the Fermi level less than 1.03 eV below the conduction-band bottom its energy is below zero, so it would form until it had pushed the Fermi level back.", "The level (−1/−2) lies inside r²SCAN's own conduction band, and would leave the gap if it moved with that edge to HSE06's. Each charge's spin was chosen at a k-point that splits degenerate levels, and in PBEsol unless another came close there, so a higher one may be the true one. Only the nearest neighbours are listed, so longer bonds may be left out. HSE06 often makes so wide a gap too narrow, by a few tenths of an eV or, in the widest, by over 2 eV, so levels may lie further from one edge or both than is given, and one just inside the true gap may be missed. The edges' error also passes into the formation energies of charged states, and of those with a shallow or localised carrier."], "on_the_method": {"known_error": "This sort of defect wasn't checked systematically, but donors' levels deeper than 0.1 eV were 0.4 eV from measured ones on average, and anion vacancies' 0.6 eV; formation energies were 0.5 eV off for Schottky and Frenkel pairs, nearly all in halides, and a like calculation of neutral oxygen vacancies was 0.8 eV off."}}, "run_times": {"this_property": ["Our DFT code, r²SCAN single point (8 atoms, 144 k-points): 5 s on 4 vCPUs (AMD EPYC).", "Our DFT code, HSE06 single point with band energies (8 atoms, 225 k-points, bands at 3 k-points): 69 s on 16 vCPUs (AMD EPYC).", "Our DFT code, r²SCAN single point with band energies (8 atoms, 225 k-points, bands at 4 k-points): 9 s on 4 vCPUs (AMD EPYC).", "Our DFT code, r²SCAN DFPT Γ-point phonons, permittivity and Born charges with their ground state (8 atoms, 225 k-points, further k-points of its own for the field's response): 17 s on 16 vCPUs (AMD EPYC).", "pydefect, finite-size charge corrections, 18 runs: 2 to 3 s each on 4 vCPUs, summing to 39 s.", "Its runs, timed or not, include those on the perfect crystal, and any on an element, but not those behind its hull of competing phases."]}}